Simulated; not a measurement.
{"property": "core-level binding energies and their shifts (XPS)", "surface": "bare β-Si₃N₄(10-10)", "species": "ZnEt2 (diethylzinc), after a reaction on the surface. It is split into C2H5Zn (bonded to the surface's N) and C2H5 (bonded to the surface's Si). Within the adsorbate 1 Zn–C bond opened.", "structure_from": "r²SCAN+rVV10 in our DFT code relaxed it, after a search with a learned potential. That search was for the whole adsorbate and met this product on the way, so other products may lie lower, and the barrier to it wasn't calculated. In that functional it lies at -5.16 eV from the clean slab and the free adsorbate.", "slab": "The slab was cut from the bulk crystal, with six planes of Si. Its lowest layers are held at the bulk's places, and their cut bonds are capped with H. Its top was annealed with the learned potential PET-MAD-S 1.6, and r²SCAN+rVV10 then chose among several forms. Here its cell has 36 Si, 48 N, 22 H, Zn and 4 C in all, on 1.32 nm², which makes 0.76 of the added species per nm². This is the cleaved face, on which half of the threefold Si atoms have sunk towards a fourth N. It has states in the gap.", "definition": "A binding energy is the energy that takes one electron out of that atom's core shell, with the other electrons relaxed and the nuclei held, as in the main line of an X-ray photoelectron spectrum (XPS). It counts from the clean face's vacuum level, with the substrate's own lines held where they are on the clean face, as spectra are aligned in practice. A measured spectrum counts from the sample's Fermi level, and so lies several eV lower, so it's the distances between the lines here, the substrate's included, that compare with one. A shift is this line less the other, so that a positive one is a higher binding energy. Its initial-state part is the change in the depth of the shell's Kohn–Sham level without a hole, and its final-state part is the rest, which is negative where the hole is better screened. Satellites, multiplets and vibrations are left out.", "method": "Plane-wave PAW DFT in VASP 6.6.1, in r²SCAN, HSE06 and PBEsol, all on that one structure, with a cutoff of 450 eV, real-space projectors, Gaussian smearing of 0.05 eV, the Γ point, and the Coulomb kernel cut off across the vacuum. The PAW files are Si_GW, N_GW, H, Zn and C. Each energy is the difference of two self-consistent total energies, with and without the hole (ΔSCF). The hole is spherical and has no spin, and the rest of the core is frozen. The runs have no spin. The electron leaves the slab. Our own classical correction turns the thin slab, with a hole in every cell, into a thick solid with one hole. It treats the hole as a charge in a layered dielectric (after Komsa and Pasquarello, Phys. Rev. Lett. 110, 095505, 2013), whose permittivity is the slab's own answer to a field in r²SCAN. With a hole the bands' fillings are held, with few or no empty bands, so VASP's warnings of too few bands and of their order are expected. The energy is minimised until a step gains under 3 meV, or for at most 16 steps (twice, if those still gain over 30), in PBEsol from the ground state's orbitals, and then in each other functional from the last one's. That aims at the state which grows out of the ground state, though where the hole pulls an empty level down, electrons can drift into it. Charges are Bader's, from critic2, and count the hole's own. They're only a rough guide to a shift, since a hole makes its atom's basin swell, and the border between two atoms of one element moves easily. So a species' gain of Bader electrons overstates what the hole draws from the slab, most of all where its atom is bonded to the surface. A bond here is a distance within about 0.4 Å of the sum of two covalent radii.", "scale": "The calculation gives only differences, so each functional is made to match one measured line of each element, which no shift depends on: Zn 2p3/2 at 1021.8 eV from the Fermi level in zinc (as given by the X-Ray Data Booklet), with HSE06 made to match r²SCAN on ZnMe2 gas instead; C 1s at 290.84 eV in CH4 gas (as given by Wang and Chong, 2025); N 1s at 405.52 eV in NH3 gas (as given by Jana and Herbert, 2023); Si 2p3/2 at 107.1 eV in SiH4 gas (our estimate from the 107.3 eV that Ozaki et al., 2016 give for Si 2p, which we take for the doublet's centre). ", "known_errors": "Our lab check was on OH, water and small molecules on oxides, half of them on TiO₂. r²SCAN missed 14 measured shifts between two lines of one element in one sample by 0.30 eV on average, or 11% of their mean size (HSE06 by 0.31 eV and PBEsol by 0.29 eV), and by 1.1 at most, and had the right sign in 14 of the 14 of 0.2 eV or more. It missed 4 distances between lines of unlike elements by 0.34 eV on average, or 0.16% (HSE06 by 0.26 eV and PBEsol by 0.53 eV), and by 0.5 at most. That met our own marks. It had no case like this one, with such a species on this sort of substrate, so these values' errors may be larger. The scale of Zn is set in a metallic crystal, and carries over to other materials less well. On such scales r²SCAN's binding energies of gases were off from measurements by -0.1 to +0.1 eV for Sn, -1.2 to -0.3 eV for Ti, -1.1 to -0.3 eV for Cr, +0.3 to +0.4 eV for Fe and +0.2 to +0.9 eV for Co (at most 0.3%), and no other element was tested. A distance between such a line and another element's has that error too, and shifts between like compounds should be surer. On the molecules by which we chose the PAW files, r²SCAN's shifts differed on average from those of all-electron PySCF, whose whole core relaxes, by 0.14 eV for Zn (6%; 3 molecules; 0.29 eV in the final-state part alone), 0.05 eV for C (1%; 10 molecules; 0.03 eV in the final-state part alone), 0.04 eV for N (1%; 8 molecules; 0.02 eV in the final-state part alone) and 0.18 eV for Si (7%; 6 molecules; 0.11 eV in the final-state part alone). In tests on a few insulators and semiconductors, a line moved by 0.03 eV on average and 0.16 at most with the holes twice as far apart, at the same coverage (21 holes, in PBEsol); by 0.03 eV on average and 0.10 at most with a thicker slab (9 holes, in PBEsol); by 0.01 eV on average and 0.08 at most with a finer k-mesh (15 holes, in PBEsol); by 0.03 eV on average and 0.13 at most with a cutoff of 600 eV and exact projectors (9 holes, in r²SCAN). Between our thin slabs of one compound, the distance of the substrate's own lines from each other varies by up to about 0.4 eV (0.7 in SrTiO₃). No shift of a surface species from a free molecule was checked against measurements, and such a one also has the error of the face's vacuum level. The lines are for this coverage, and include the field of the species in the other cells. In three PBEsol tests outside metals, a quarter of the coverage moved a line by 0.14 to 0.37 eV, or 14 to 27% of the species' change to the vacuum level. A line also depends on its structure: bonds 0.02 Å shorter moved one molecule's Hf 4f by 0.22 eV.", "substrate": {"about": "Its own lines are of a hole on one atom near the clean slab's middle, which is only 2 Å under its outermost atoms, moved by their initial-state shifts to the mean of that element's atoms there.", "binding_energy_eV": {"Si 2p3/2": {"r²SCAN": 107.39, "HSE06": 107.44, "PBEsol": 107.27}, "N 1s": {"r²SCAN": 403.51, "HSE06": 403.59, "PBEsol": 403.66}}, "standard_deviation_of_those_atoms'_levels_in_r²SCAN_eV": {"Si": 0.34, "N": 0.62}, "electronic_permittivity_in_the_slab's_middle_in_r²SCAN": 4.0, "change_of_the_vacuum_level_from_the_clean_face's_in_r²SCAN_eV": -0.47}, "lines": [{"line": "Zn 2p3/2", "atom": "Zn1", "which_is": "Zn in C2H5Zn, bonded to C, and to 2 N of the surface", "atoms_like_it_with_itself": 1, "bond_lengths_ang": {"C": [1.94], "surface N": [1.97, 2.07]}, "height_over_the_clean_face's_outermost_heavy_atom_ang": 1.4, "binding_energy_eV": {"r²SCAN": 1027.14, "HSE06": 1027.16, "PBEsol": 1027.11}, "shifts": [{"from": "free ZnEt2's Zn bonded to 2 C", "eV": {"r²SCAN": -1.28, "HSE06": -1.24, "PBEsol": -1.25}, "initial-state_part_in_r²SCAN_eV": -0.02, "final-state_part_in_r²SCAN_eV": -1.26}], "in_r²SCAN": {"bader_charge_without_and_with_the_hole_e": [0.96, 1.51], "species'_gain_of_bader_electrons_with_the_hole": 0.24, "correction_for_the_hole's_images_already_included_eV": 2.2}}, {"line": "C 1s", "atom": "C2", "which_is": "C in C2H5, bonded to 2 H and C, and to Si of the surface", "atoms_like_it_with_itself": 1, "bond_lengths_ang": {"H": [1.1, 1.1], "C": [1.53], "surface Si": [1.85]}, "height_over_the_clean_face's_outermost_heavy_atom_ang": 2.3, "binding_energy_eV": {"r²SCAN": 289.87, "HSE06": 289.92, "PBEsol": 289.97}, "shifts": [{"from": "free ZnEt2's C bonded to 2 H, C and Zn", "eV": {"r²SCAN": 0.42, "HSE06": 0.46, "PBEsol": 0.35}, "initial-state_part_in_r²SCAN_eV": 1.2, "final-state_part_in_r²SCAN_eV": -0.78}], "in_r²SCAN": {"bader_charge_without_and_with_the_hole_e": [-0.72, -1.41], "species'_gain_of_bader_electrons_with_the_hole": 0.23, "correction_for_the_hole's_images_already_included_eV": 2.31}}, {"line": "C 1s", "atom": "C3", "which_is": "C in C2H5Zn, bonded to 2 H, C and Zn", "atoms_like_it_with_itself": 1, "bond_lengths_ang": {"H": [1.09, 1.1], "C": [1.53], "Zn": [1.94]}, "height_over_the_clean_face's_outermost_heavy_atom_ang": 3.2, "binding_energy_eV": {"r²SCAN": 289.0, "HSE06": 288.99, "PBEsol": 289.16}, "shifts": [{"from": "free ZnEt2's C bonded to 2 H, C and Zn", "eV": {"r²SCAN": -0.46, "HSE06": -0.48, "PBEsol": -0.45}, "initial-state_part_in_r²SCAN_eV": 0.57, "final-state_part_in_r²SCAN_eV": -1.03}], "in_r²SCAN": {"bader_charge_without_and_with_the_hole_e": [-0.29, -1.13], "species'_gain_of_bader_electrons_with_the_hole": 0.2, "correction_for_the_hole's_images_already_included_eV": 2.43}}, {"line": "C 1s", "atom": "C4", "which_is": "C in C2H5, bonded to 3 H and C", "atoms_like_it_with_itself": 1, "bond_lengths_ang": {"H": [1.09, 1.09, 1.1], "C": [1.53]}, "height_over_the_clean_face's_outermost_heavy_atom_ang": 2.8, "binding_energy_eV": {"r²SCAN": 290.43, "HSE06": 290.45, "PBEsol": 290.43}, "shifts": [{"from": "free ZnEt2's C bonded to 3 H and C", "eV": {"r²SCAN": 0.06, "HSE06": 0.08, "PBEsol": 0.02}, "initial-state_part_in_r²SCAN_eV": 1.16, "final-state_part_in_r²SCAN_eV": -1.1}], "in_r²SCAN": {"bader_charge_without_and_with_the_hole_e": [-0.01, -1.12], "species'_gain_of_bader_electrons_with_the_hole": 0.15, "correction_for_the_hole's_images_already_included_eV": 2.38}}, {"line": "C 1s", "atom": "C5", "which_is": "C in C2H5Zn, bonded to 3 H and C", "atoms_like_it_with_itself": 1, "bond_lengths_ang": {"H": [1.09, 1.09, 1.1], "C": [1.53]}, "height_over_the_clean_face's_outermost_heavy_atom_ang": 3.3, "binding_energy_eV": {"r²SCAN": 289.88, "HSE06": 289.89, "PBEsol": 289.91}, "shifts": [{"from": "free ZnEt2's C bonded to 3 H and C", "eV": {"r²SCAN": -0.48, "HSE06": -0.48, "PBEsol": -0.5}, "initial-state_part_in_r²SCAN_eV": 0.53, "final-state_part_in_r²SCAN_eV": -1.01}], "in_r²SCAN": {"bader_charge_without_and_with_the_hole_e": [0.06, -1.08], "species'_gain_of_bader_electrons_with_the_hole": 0.13, "correction_for_the_hole's_images_already_included_eV": 2.49}}, {"line": "N 1s", "atom": "N6", "which_is": "surface N bonded to 2 Si, and to Zn of the species", "atoms_like_it_with_itself": 2, "bond_lengths_ang": {"Si": [1.65, 1.65], "species Zn": [2.07]}, "height_over_the_clean_face's_outermost_heavy_atom_ang": 0.0, "binding_energy_eV": {"r²SCAN": 401.87, "HSE06": 401.93, "PBEsol": 402.09}, "shifts": [{"from": "the substrate's own line", "eV": {"r²SCAN": -1.64, "HSE06": -1.66, "PBEsol": -1.57}, "initial-state_part_in_r²SCAN_eV": -1.54, "final-state_part_in_r²SCAN_eV": -0.1}], "in_r²SCAN": {"bader_charge_without_and_with_the_hole_e": [-2.16, -1.63], "range_of_the_like_atoms'_initial-state_shifts_from_this_one_eV": [0.0, 0.13], "correction_for_the_hole's_images_already_included_eV": 1.99}}, {"line": "Si 2p3/2", "atom": "Si7", "which_is": "surface Si bonded to 3 N, and to C of the species", "atoms_like_it_with_itself": 1, "bond_lengths_ang": {"N": [1.71, 1.73, 1.77], "species C": [1.85]}, "height_over_the_clean_face's_outermost_heavy_atom_ang": 0.5, "binding_energy_eV": {"r²SCAN": 107.17, "HSE06": 107.22, "PBEsol": 107.08}, "shifts": [{"from": "the substrate's own line", "eV": {"r²SCAN": -0.22, "HSE06": -0.21, "PBEsol": -0.19}, "initial-state_part_in_r²SCAN_eV": -0.36, "final-state_part_in_r²SCAN_eV": 0.14}], "in_r²SCAN": {"bader_charge_without_and_with_the_hole_e": [3.01, 2.69], "correction_for_the_hole's_images_already_included_eV": 2.08}}], "agreement_of_the_functionals": {"shifts_whose_sign_they_agree_on": 6, "shifts_whose_sign_they_disagree_on": 0, "other_shifts_within_0.1_eV_of_zero_in_one_or_more": 1, "their_mean_span": "0.05 eV, or 8% of the shifts' mean size"}, "clean_face's_top_atoms'_binding_energies_in_r²SCAN_eV": ["N bonded to 2 Si, 0.0 Å deep: 400.91", "Si bonded to 3 N, 0.1 Å deep: 108.28", "N bonded to 3 Si, 0.4 Å deep: 403.96", "Si bonded to 4 N, 0.7 Å deep: 106.92", "Si bonded to 4 N, 0.6 Å deep: 108.38", "N bonded to 4 Si, 1.9 Å deep: 404.13"], "structure": {"about": "In Å, with z along the outward normal. The atoms with lines are numbered, and the rest of the species and the slab's nearest atoms follow.", "cell_ang": [[11.558, 0.0, 0.0], [-1.572, 11.451, 0.0], [0.0, 0.0, 21.0]], "atoms": ["Zn1 0.00 0.00 0.00", "C2 -4.38 -0.84 0.93", "C3 0.01 -0.67 1.82", "C4 -3.83 -2.18 1.43", "C5 0.44 -2.14 1.89", "N6 1.30 -0.76 -1.41", "Si7 -4.35 -0.68 -0.91", "H 0.61 -2.47 2.91", "H -0.32 -2.80 1.46", "H 1.37 -2.31 1.33", "H 0.71 -0.05 2.39", "H -0.97 -0.53 2.30", "H -2.77 -2.30 1.16", "H -3.88 -2.24 2.52", "H -4.39 -3.03 1.02", "H -5.42 -0.71 1.26", "H -3.82 0.00 1.35", "Si 0.52 -1.75 -2.47", "Si 2.34 0.31 -2.13", "N -5.34 -1.82 -1.73", "N -4.83 0.89 -1.45", "N -2.68 -0.97 -1.44", "N -0.82 1.08 -1.43", "N 1.80 1.95 -1.70", "N 2.19 0.21 -3.86", "N -0.49 -2.89 -1.47", "Si -2.13 -2.50 -1.63", "N -8.05 -2.62 -1.41", "N -0.78 -1.02 -3.40", "N 1.44 -2.88 -3.42", "N -7.49 0.13 -1.87", "Si -1.74 0.14 -2.45", "Si -6.35 1.36 -1.92", "Si -7.02 -1.57 -2.11", "Si -4.91 -3.46 -2.10", "Si -3.82 2.00 -2.38", "Si 0.11 2.26 -2.14", "N -3.18 -3.75 -1.77", "N -5.86 -4.59 -1.40", "Si -8.88 -3.59 -2.38", "N -2.88 0.96 -3.44"]}, "run_times": ["the ground state of a slab in VASP, in PBEsol and then r²SCAN and then HSE06, with its answer to a field (111 atoms): 484 s on 16 vCPUs (Intel Xeon).", "a core hole of a slab in VASP, in PBEsol and then r²SCAN and then HSE06, 7 runs (111 atoms): 314 to 445 s each on 16 vCPUs (Intel Xeon)."]}